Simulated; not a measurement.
{"formula": "CsGaSe2", "space_group": "C2/c", "property": "band gap", "method": {"name": "HSE06, without phonons or spin–orbit coupling, but for the values that name the coupling", "program": "dft", "known_error": "In our tests on 150 semiconductors to which it gave 1 to 4 eV, HSE06 missed the measured gap by 0.3 eV on average, and was up to about 1 eV too narrow in ionic ones."}, "values": {"band_gap_eV": 2.98, "gap_type": "direct", "valence_top_at": "Γ", "conduction_bottom_at": "Γ", "least_direct_gap_eV": 2.98, "band_gap_with_spin_orbit_eV": 2.96}, "structure": {"cell": {"a": 11.02, "b": 11.02, "c": 16.82, "beta": 99.47}, "sites": [["Cs", "8f", 0.0378, 0.1875, 0.3992], ["Cs", "8f", 0.2133, 0.438, 0.1033], ["Ga", "8f", 0.1037, 0.1889, 0.6714], ["Ga", "8f", 0.143, 0.4356, 0.8286], ["Se", "4e", 0, 0.4301, 0.25], ["Se", "4e", 0, 0.9453, 0.25], ["Se", "8f", 0.0422, 0.3124, 0.9186], ["Se", "8f", 0.2085, 0.0624, 0.5843], ["Se", "8f", 0.2424, 0.1879, 0.2498]], "relaxed_in": "r²SCAN+rVV10", "starting_structure": "a calculated one from the Materials Cloud three-dimensional crystals database, as copied in the data set Massive Atomic Diversity"}, "ground_state": {"method": "r²SCAN+rVV10", "program": "dft", "energy_above_hull_meV_per_atom": 0, "band_gap_eV": 2.43, "magnetic_order": "none"}, "notes_on_the_results": {"notes": ["The gap with spin–orbit coupling is HSE06's, less the 0.02 eV that the coupling takes from the gap in r²SCAN on this structure."]}, "run_times": {"this_property": ["HSE06 single point with band energies (32 atoms, 9 k-points, bands at 5 k-points): 43 s on 32 vCPUs (AMD EPYC).", "r²SCAN single point (32 atoms, 12 k-points): 33 s on 4 vCPUs (AMD EPYC).", "r²SCAN single point (32 atoms, 48 k-points): 21 s on 16 vCPUs (AMD EPYC).", "r²SCAN single point with band energies, 2 runs (32 atoms, 12 k-points): 19 s (bands at 11 k-points) and 36 s (bands at 41 k-points) on 16 vCPUs (AMD EPYC).", "r²SCAN+SOC single point with band energies (32 atoms, 12 k-points, with a search for the band edges over many further k-points): 65 s on 16 vCPUs (AMD EPYC).", "Together these used 63 vCPU-minutes.", "Of these, the runs added for a study of the band edges with spin–orbit coupling (methods run: r²SCAN, r²SCAN+SOC) used 40 vCPU-minutes.", "A calculation may also rest on runs that weren't added for it."]}}